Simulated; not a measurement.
{"series": "On oxides, a metal atom takes 4 OCH₃", "what_changes": "the surface", "about": "These values are gathered from the members' own records, and the series may have further members that aren't given here. A pair of members is compared in the methods that have both. The methods disagree on it if two put it in opposite orders, each by more than any stated margin, and it's otherwise too close to tell if one is within that margin. Signs are counted likewise. A percentage is null where the mean size is within the margin. Agreement between methods doesn't show that they're right.", "quantities": [{"quantity": "the energy to take up the last ligand from its acid, in eV", "methods_and_checks": ["A model of a step in thermal atomic layer etching. Materials and reagents are varied systematically, so this pair needn't be a known or workable etch. Each value is the energy of its equation's right side less the left, so a large positive one is a very unfavourable step. What isn't in square brackets is a gas. Each gas is the one written molecule, though some would condense or form dimers, as those of Al and Ga do strongly. Plane-wave PAW DFT, with no zero-point terms. Learned potentials proposed the structures, r²SCAN+rVV10 converged them, and any other method is a single point on those. RPBE has no dispersion term, so can put a state that dispersion binds, as it does a large adsorbed molecule, far too high. This sort missed our check against whether acetylacetone etches oxide powders continuously, a little or not at all, which tests only an order. Over 9 cases, the energy of an atom's whole removal from one flat face in r²SCAN+rVV10 put 7 of 20 like pairs (35%) in the measured order, where the mark was 75% and chance gives 50%. So these energies alone don't tell which oxides an acid etches. No other acid was tested. Split afterwards, 4 of 6 pairs of one valence were right, but only 3 of the other 14. The likely reason is that these energies lack the entropy of the gas that is used up, and so favour a metal that takes more ligands. With two or more ligands on the atom, one search alone can miss a far lower form. "], "members": [{"member": "amorphous SiO₂ with 1.4 free OH per nm²", "note": "[Si with 3 OCH₃, 3 H] + CH₃OH → [Si with 4 OCH₃, 4 H]. With 3 OCH₃, 1 proton lies under the surface, and no way there was calculated. So that state's energy isn't that of binding on top. With 3 OCH₃, 1 of the surface's own O has changed site. That state's energy includes this, on which the methods can differ much. With 3 OCH₃, the Si atom has moved 2.7 Å from its site, and is already partly removed. With 4 OCH₃, 1 of the surface's own O has changed site. That state's energy includes this, on which the methods can differ much. With 4 OCH₃, the Si atom has moved 4.4 Å from its site, and is already partly removed. By a learned potential, the surface with 4 OCH₃ on its Si atom and 4 H on its O atoms is metastable by about 1.2 eV. The reacting Si is in a strained three-membered ring, so it's probably more reactive than most of a silica surface. The whole face can rebuild to a lower form. Its own record lists a doubt.", "r²SCAN+rVV10": -0.39, "HSE06-D3(BJ)": -0.42, "rev-vdW-DF2": -0.38, "RPBE": 0.14, "ωB97M-V": -0.41}, {"member": "bare amorphous HfO₂", "note": "[Hf with 3 OCH₃, 3 H] + CH₃OH → [Hf with 4 OCH₃, 4 H]. With 3 OCH₃, 1 of the surface's own O has changed site. That state's energy includes this, on which the methods can differ much. With 4 OCH₃, 1 of the surface's own O has changed site. That state's energy includes this, on which the methods can differ much. By a learned potential, the surface with 4 OCH₃ on its Hf atom and 4 H on its O atoms is metastable by about 0.3 eV. Its own record lists a doubt.", "r²SCAN+rVV10": -0.7, "HSE06-D3(BJ)": -0.59, "rev-vdW-DF2": -0.53, "RPBE": 0.24, "ωB97M-V": -0.63}, {"member": "bare anatase TiO₂(101)", "note": "[Ti with 3 OCH₃, 3 H] + CH₃OH → [Ti with 4 OCH₃, 4 H]. With 3 OCH₃, the Ti atom has moved 4.0 Å from its site, and is already partly removed. With 4 OCH₃, 1 proton lies under the surface, and no way there was calculated. So that state's energy isn't that of binding on top. With 4 OCH₃, the Ti atom has moved 4.7 Å from its site, and is already partly removed. By a learned potential, the surface with 3 OCH₃ on its Ti atom and 3 H on its O atoms is metastable by about 0.6 eV.", "r²SCAN+rVV10": -0.65, "HSE06-D3(BJ)": -0.53, "rev-vdW-DF2": -0.45, "RPBE": 0.44, "ωB97M-V": -0.59}, {"member": "bare monoclinic HfO₂(-111)", "note": "[Hf with 3 OCH₃, 3 H] + CH₃OH → [Hf with 4 OCH₃, 4 H]. With 3 OCH₃, 1 of the surface's own O has changed site. That state's energy includes this, on which the methods can differ much. With 3 OCH₃, a ligand is mainly bonded to a neighbouring Hf atom. With 4 OCH₃, 2 of the surface's own O have changed site. That state's energy includes this, on which the methods can differ much. By a learned potential, the surface with 4 OCH₃ on its Hf atom and 4 H on its O atoms is metastable by about 0.8 eV.", "r²SCAN+rVV10": -0.93, "HSE06-D3(BJ)": -0.84, "rev-vdW-DF2": -0.7, "RPBE": 0.33, "ωB97M-V": -0.76}, {"member": "bare monoclinic ZrO₂(-111)", "note": "[Zr with 3 OCH₃, 3 H] + CH₃OH → [Zr with 4 OCH₃, 4 H]. With 3 OCH₃, 2 of the surface's own O have changed site. That state's energy includes this, on which the methods can differ much. With 4 OCH₃, 2 of the surface's own O have changed site. That state's energy includes this, on which the methods can differ much. By a learned potential, the surface with 4 OCH₃ on its Zr atom and 4 H on its O atoms is metastable by about 0.6 eV.", "r²SCAN+rVV10": -0.88, "HSE06-D3(BJ)": -0.85, "rev-vdW-DF2": -0.73, "ωB97M-V": -0.86}, {"member": "bare rutile SnO₂(110)", "note": "[Sn with 3 OCH₃, 3 H] + CH₃OH → [Sn with 4 OCH₃, 4 H]. With 3 OCH₃, the Sn atom has moved 5.7 Å from its site, and is already partly removed. With 4 OCH₃, 1 of the surface's own O has changed site. That state's energy includes this, on which the methods can differ much. With 4 OCH₃, the Sn atom has moved 5.7 Å from its site, and is already partly removed. By a learned potential, the surface with 4 OCH₃ on its Sn atom and 4 H on its O atoms is metastable by about 2.5 eV. Its own record lists a doubt.", "r²SCAN+rVV10": -0.52, "HSE06-D3(BJ)": -0.42, "rev-vdW-DF2": -0.33, "RPBE": 0.55, "ωB97M-V": -0.5}, {"member": "bare rutile TiO₂(110)", "note": "[Ti with 3 OCH₃, 3 H] + CH₃OH → [Ti with 4 OCH₃, 4 H]. With 3 OCH₃, the Ti atom has moved 5.2 Å from its site, and is already partly removed. With 4 OCH₃, 1 of the surface's own O has changed site. That state's energy includes this, on which the methods can differ much. With 4 OCH₃, the Ti atom has moved 5.3 Å from its site, and is already partly removed. By a learned potential, the surface with 3 OCH₃ on its Ti atom and 3 H on its O atoms is metastable by about 0.6 eV. Its own record lists a doubt.", "r²SCAN+rVV10": -0.82, "HSE06-D3(BJ)": -0.75, "rev-vdW-DF2": -0.67, "RPBE": 0.23, "ωB97M-V": -0.81}]}, {"quantity": "the energy for the atom to leave with its ligands, in eV", "methods_and_checks": ["A model of a step in thermal atomic layer etching. Materials and reagents are varied systematically, so this pair needn't be a known or workable etch. Each value is the energy of its equation's right side less the left, so a large positive one is a very unfavourable step. What isn't in square brackets is a gas. Each gas is the one written molecule, though some would condense or form dimers, as those of Al and Ga do strongly. Plane-wave PAW DFT, with no zero-point terms. Learned potentials proposed the structures, r²SCAN+rVV10 converged them, and any other method is a single point on those. RPBE has no dispersion term, so can put a state that dispersion binds, as it does a large adsorbed molecule, far too high. This sort missed our check against whether acetylacetone etches oxide powders continuously, a little or not at all, which tests only an order. Over 9 cases, the energy of an atom's whole removal from one flat face in r²SCAN+rVV10 put 7 of 20 like pairs (35%) in the measured order, where the mark was 75% and chance gives 50%. So these energies alone don't tell which oxides an acid etches. No other acid was tested. Split afterwards, 4 of 6 pairs of one valence were right, but only 3 of the other 14. The likely reason is that these energies lack the entropy of the gas that is used up, and so favour a metal that takes more ligands. With two or more ligands on the atom, one search alone can miss a far lower form. "], "members": [{"member": "amorphous SiO₂ with 1.4 free OH per nm²", "note": "[Si with 4 OCH₃, 4 H] → [vacancy, 4 H] + Si(OCH₃)₄. With 4 OCH₃, 1 of the surface's own O has changed site. That state's energy includes this, on which the methods can differ much. With 4 OCH₃, the Si atom has moved 4.4 Å from its site, and is already partly removed. Around the vacancy, 1 proton lies under the surface, and no way there was calculated. So that state's energy isn't that of binding on top. Around the vacancy, 1 of the surface's own O has changed site. That state's energy includes this, on which the methods can differ much. By a learned potential, the surface with 4 OCH₃ on its Si atom and 4 H on its O atoms is metastable by about 1.2 eV. The reacting Si is in a strained three-membered ring, so it's probably more reactive than most of a silica surface. The whole face can rebuild to a lower form. Its own record lists a doubt.", "r²SCAN+rVV10": 1.39, "HSE06-D3(BJ)": 1.42, "rev-vdW-DF2": 1.28, "RPBE": 0.01, "ωB97M-V": 1.41}, {"member": "bare amorphous HfO₂", "note": "[Hf with 4 OCH₃, 4 H] → [vacancy, 4 H] + Hf(OCH₃)₄. With 4 OCH₃, 1 of the surface's own O has changed site. That state's energy includes this, on which the methods can differ much. By a learned potential, the surface with 4 OCH₃ on its Hf atom and 4 H on its O atoms is metastable by about 0.3 eV. Its own record lists a doubt.", "r²SCAN+rVV10": 3.66, "HSE06-D3(BJ)": 3.45, "rev-vdW-DF2": 2.83, "RPBE": -0.42, "ωB97M-V": 3.8}, {"member": "bare anatase TiO₂(101)", "note": "[Ti with 4 OCH₃, 4 H] → [vacancy, 4 H] + Ti(OCH₃)₄. With 4 OCH₃, 1 proton lies under the surface, and no way there was calculated. So that state's energy isn't that of binding on top. With 4 OCH₃, the Ti atom has moved 4.7 Å from its site, and is already partly removed. Around the vacancy, 1 proton lies under the surface, and no way there was calculated. So that state's energy isn't that of binding on top. By a learned potential, the surface with 4 OCH₃ on its Ti atom and 4 H on its O atoms is metastable by about 0.4 eV.", "r²SCAN+rVV10": 2.76, "HSE06-D3(BJ)": 2.77, "rev-vdW-DF2": 2.18, "RPBE": 0.09, "ωB97M-V": 2.81}, {"member": "bare monoclinic HfO₂(-111)", "note": "[Hf with 4 OCH₃, 4 H] → [vacancy, 4 H] + Hf(OCH₃)₄. With 4 OCH₃, 2 of the surface's own O have changed site. That state's energy includes this, on which the methods can differ much. By a learned potential, the surface with 4 OCH₃ on its Hf atom and 4 H on its O atoms is metastable by about 0.8 eV.", "r²SCAN+rVV10": 4.94, "HSE06-D3(BJ)": 4.74, "rev-vdW-DF2": 3.94, "RPBE": 0.33, "ωB97M-V": 5.13}, {"member": "bare monoclinic ZrO₂(-111)", "note": "[Zr with 4 OCH₃, 4 H] → [vacancy, 4 H] + Zr(OCH₃)₄. With 4 OCH₃, 2 of the surface's own O have changed site. That state's energy includes this, on which the methods can differ much. By a learned potential, the surface with 4 OCH₃ on its Zr atom and 4 H on its O atoms is metastable by about 0.6 eV.", "r²SCAN+rVV10": 4.71, "HSE06-D3(BJ)": 4.68, "rev-vdW-DF2": 3.84, "ωB97M-V": 4.92}, {"member": "bare rutile SnO₂(110)", "note": "[Sn with 4 OCH₃, 4 H] → [vacancy, 4 H] + Sn(OCH₃)₄. With 4 OCH₃, 1 of the surface's own O has changed site. That state's energy includes this, on which the methods can differ much. With 4 OCH₃, the Sn atom has moved 5.7 Å from its site, and is already partly removed. By a learned potential, the surface with 4 OCH₃ on its Sn atom and 4 H on its O atoms is metastable by about 2.5 eV. Its own record lists a doubt.", "r²SCAN+rVV10": 4.12, "HSE06-D3(BJ)": 3.97, "rev-vdW-DF2": 3.26, "RPBE": 0.76, "ωB97M-V": 4.23}, {"member": "bare rutile TiO₂(110)", "note": "[Ti with 4 OCH₃, 4 H] → [vacancy, 4 H] + Ti(OCH₃)₄. With 4 OCH₃, 1 of the surface's own O has changed site. That state's energy includes this, on which the methods can differ much. With 4 OCH₃, the Ti atom has moved 5.3 Å from its site, and is already partly removed. By a learned potential, the surface with 4 OCH₃ on its Ti atom and 4 H on its O atoms is metastable by about 0.4 eV. Its own record lists a doubt.", "r²SCAN+rVV10": 3.3, "HSE06-D3(BJ)": 3.33, "rev-vdW-DF2": 2.74, "RPBE": 0.09, "ωB97M-V": 3.34}]}, {"quantity": "the energy of the whole removal from this site, in eV", "methods_and_checks": ["A model of a step in thermal atomic layer etching. Materials and reagents are varied systematically, so this pair needn't be a known or workable etch. Each value is the energy of its equation's right side less the left, so a large positive one is a very unfavourable step. What isn't in square brackets is a gas. Each gas is the one written molecule, though some would condense or form dimers, as those of Al and Ga do strongly. Plane-wave PAW DFT, with no zero-point terms. Learned potentials proposed the structures, r²SCAN+rVV10 converged them, and any other method is a single point on those. RPBE has no dispersion term, so can put a state that dispersion binds, as it does a large adsorbed molecule, far too high. This sort missed our check against whether acetylacetone etches oxide powders continuously, a little or not at all, which tests only an order. Over 9 cases, the energy of an atom's whole removal from one flat face in r²SCAN+rVV10 put 7 of 20 like pairs (35%) in the measured order, where the mark was 75% and chance gives 50%. So these energies alone don't tell which oxides an acid etches. No other acid was tested. Split afterwards, 4 of 6 pairs of one valence were right, but only 3 of the other 14. The likely reason is that these energies lack the entropy of the gas that is used up, and so favour a metal that takes more ligands. With two or more ligands on the atom, one search alone can miss a far lower form. "], "members": [{"member": "amorphous SiO₂ with 1.4 free OH per nm²", "note": "[surface] + 4 CH₃OH → [vacancy, 4 H] + Si(OCH₃)₄. Around the vacancy, 1 proton lies under the surface, and no way there was calculated. So that state's energy isn't that of binding on top. Around the vacancy, 1 of the surface's own O has changed site. That state's energy includes this, on which the methods can differ much. By a learned potential, the surface without its Si atom and with 4 H in its place is metastable by about 1.1 eV. The reacting Si is in a strained three-membered ring, so it's probably more reactive than most of a silica surface. The whole face can rebuild to a lower form. Its own record lists a doubt.", "r²SCAN+rVV10": -2.98, "HSE06-D3(BJ)": -2.79, "rev-vdW-DF2": -2.68, "RPBE": -1.89, "ωB97M-V": -2.85}, {"member": "bare amorphous HfO₂", "note": "[surface] + 4 CH₃OH → [vacancy, 4 H] + Hf(OCH₃)₄. Its own record lists a doubt.", "r²SCAN+rVV10": -2.07, "HSE06-D3(BJ)": -1.9, "rev-vdW-DF2": -1.96, "RPBE": -1.73, "ωB97M-V": -1.93}, {"member": "bare anatase TiO₂(101)", "note": "[surface] + 4 CH₃OH → [vacancy, 4 H] + Ti(OCH₃)₄. Around the vacancy, 1 proton lies under the surface, and no way there was calculated. So that state's energy isn't that of binding on top.", "r²SCAN+rVV10": -0.65, "HSE06-D3(BJ)": -0.25, "rev-vdW-DF2": -0.69, "RPBE": -0.32, "ωB97M-V": -0.53}, {"member": "bare monoclinic HfO₂(-111)", "note": "[surface] + 4 CH₃OH → [vacancy, 4 H] + Hf(OCH₃)₄.", "r²SCAN+rVV10": -0.6, "HSE06-D3(BJ)": -0.4, "rev-vdW-DF2": -0.66, "RPBE": -0.64, "ωB97M-V": -0.44}, {"member": "bare monoclinic ZrO₂(-111)", "note": "[surface] + 4 CH₃OH → [vacancy, 4 H] + Zr(OCH₃)₄.", "r²SCAN+rVV10": -0.54, "HSE06-D3(BJ)": -0.31, "rev-vdW-DF2": -0.61, "RPBE": -0.65, "ωB97M-V": -0.44}, {"member": "bare rutile SnO₂(110)", "note": "[surface] + 4 CH₃OH → [vacancy, 4 H] + Sn(OCH₃)₄. Its own record lists a doubt.", "r²SCAN+rVV10": -0.37, "HSE06-D3(BJ)": -0.11, "rev-vdW-DF2": -0.33, "RPBE": -0.13, "ωB97M-V": -0.36}, {"member": "bare rutile TiO₂(110)", "note": "[surface] + 4 CH₃OH → [vacancy, 4 H] + Ti(OCH₃)₄. Its own record lists a doubt.", "r²SCAN+rVV10": -0.98, "HSE06-D3(BJ)": -0.62, "rev-vdW-DF2": -0.92, "RPBE": -0.52, "ωB97M-V": -0.91}], "agreement": {"margin": 0.03, "all methods but RPBE": {"on_each_member's_sign": {"agree": 7, "disagree": 0}, "on_each_pair's_order": {"agree": 18, "disagree": 2, "too_close_to_tell": 1}}, "all methods": {"on_each_member's_sign": {"agree": 7, "disagree": 0}, "on_each_pair's_order": {"agree": 16, "disagree": 4, "too_close_to_tell": 1}}, "HSE06-D3(BJ) against r²SCAN+rVV10": {"on_each_member's_sign": {"agree": 7, "disagree": 0}, "on_each_pair's_order": {"agree": 19, "disagree": 2}, "mean_difference": 0.259, "mean_absolute_difference_as_percent_of_the_mean_size": 22.1, "mean_absolute_difference_in_changes_between_members_as_percent_of_their_mean_size": 9.7}, "rev-vdW-DF2 against r²SCAN+rVV10": {"on_each_member's_sign": {"agree": 7, "disagree": 0}, "on_each_pair's_order": {"agree": 20, "disagree": 0, "too_close_to_tell": 1}, "mean_difference": 0.0486, "mean_absolute_difference_as_percent_of_the_mean_size": 8.3, "mean_absolute_difference_in_changes_between_members_as_percent_of_their_mean_size": 13.8}, "ωB97M-V against r²SCAN+rVV10": {"on_each_member's_sign": {"agree": 7, "disagree": 0}, "on_each_pair's_order": {"agree": 20, "disagree": 0, "too_close_to_tell": 1}, "mean_difference": 0.104, "mean_absolute_difference_as_percent_of_the_mean_size": 8.9, "mean_absolute_difference_in_changes_between_members_as_percent_of_their_mean_size": 5.5}, "RPBE against r²SCAN+rVV10": {"on_each_member's_sign": {"agree": 7, "disagree": 0}, "on_each_pair's_order": {"agree": 16, "disagree": 4, "too_close_to_tell": 1}, "mean_difference": 0.33, "mean_absolute_difference_as_percent_of_the_mean_size": 31.9, "mean_absolute_difference_in_changes_between_members_as_percent_of_their_mean_size": 41.7}}}, {"quantity": "the energy of the whole removal from the bulk crystal, in eV", "methods_and_checks": ["A model of a step in thermal atomic layer etching. Materials and reagents are varied systematically, so this pair needn't be a known or workable etch. Each value is the energy of its equation's right side less the left, so a large positive one is a very unfavourable step. What isn't in square brackets is a gas. Each gas is the one written molecule, though some would condense or form dimers, as those of Al and Ga do strongly. Plane-wave PAW DFT, with no zero-point terms. Learned potentials proposed the structures, r²SCAN+rVV10 converged them, and any other method is a single point on those. RPBE has no dispersion term, so can put a state that dispersion binds, as it does a large adsorbed molecule, far too high. This sort missed our check against whether acetylacetone etches oxide powders continuously, a little or not at all, which tests only an order. Over 9 cases, the energy of an atom's whole removal from one flat face in r²SCAN+rVV10 put 7 of 20 like pairs (35%) in the measured order, where the mark was 75% and chance gives 50%. So these energies alone don't tell which oxides an acid etches. No other acid was tested. Split afterwards, 4 of 6 pairs of one valence were right, but only 3 of the other 14. The likely reason is that these energies lack the entropy of the gas that is used up, and so favour a metal that takes more ligands. With two or more ligands on the atom, one search alone can miss a far lower form. "], "members": [{"member": "bare anatase TiO₂(101)", "note": "[Ti's share of the crystal] + 4 CH₃OH → Ti(OCH₃)₄ + 2 H₂O. It doesn't depend on the face.", "r²SCAN+rVV10": 0.91, "HSE06-D3(BJ)": 1.11, "rev-vdW-DF2": 0.61, "RPBE": 0.05, "ωB97M-V": 0.98}, {"member": "bare monoclinic HfO₂(-111)", "note": "[Hf's share of the crystal] + 4 CH₃OH → Hf(OCH₃)₄ + 2 H₂O. It doesn't depend on the face.", "r²SCAN+rVV10": 1.9, "HSE06-D3(BJ)": 1.96, "rev-vdW-DF2": 1.51, "RPBE": 0.69, "ωB97M-V": 2.01}, {"member": "bare monoclinic ZrO₂(-111)", "note": "[Zr's share of the crystal] + 4 CH₃OH → Zr(OCH₃)₄ + 2 H₂O. It doesn't depend on the face.", "r²SCAN+rVV10": 1.79, "HSE06-D3(BJ)": 1.9, "rev-vdW-DF2": 1.43, "RPBE": 0.57, "ωB97M-V": 1.88}, {"member": "bare rutile SnO₂(110)", "note": "[Sn's share of the crystal] + 4 CH₃OH → Sn(OCH₃)₄ + 2 H₂O. It doesn't depend on the face. Its own record lists a doubt.", "r²SCAN+rVV10": 2.14, "HSE06-D3(BJ)": 2.16, "rev-vdW-DF2": 1.7, "RPBE": 1.04, "ωB97M-V": 2.17}, {"member": "bare rutile TiO₂(110)", "note": "[Ti's share of the crystal] + 4 CH₃OH → Ti(OCH₃)₄ + 2 H₂O. It doesn't depend on the face. Its own record lists a doubt.", "r²SCAN+rVV10": 0.9, "HSE06-D3(BJ)": 1.09, "rev-vdW-DF2": 0.58, "RPBE": -0.09, "ωB97M-V": 1.0}], "agreement": {"margin": 0.03, "all methods but RPBE": {"on_each_member's_sign": {"agree": 5, "disagree": 0}, "on_each_pair's_order": {"agree": 9, "disagree": 0, "too_close_to_tell": 1}}, "all methods": {"on_each_member's_sign": {"agree": 4, "disagree": 1}, "on_each_pair's_order": {"agree": 9, "disagree": 0, "too_close_to_tell": 1}}, "HSE06-D3(BJ) against r²SCAN+rVV10": {"on_each_member's_sign": {"agree": 5, "disagree": 0}, "on_each_pair's_order": {"agree": 9, "disagree": 0, "too_close_to_tell": 1}, "mean_difference": 0.116, "mean_absolute_difference_as_percent_of_the_mean_size": 7.6, "mean_absolute_difference_in_changes_between_members_as_percent_of_their_mean_size": 14.1}, "rev-vdW-DF2 against r²SCAN+rVV10": {"on_each_member's_sign": {"agree": 5, "disagree": 0}, "on_each_pair's_order": {"agree": 9, "disagree": 0, "too_close_to_tell": 1}, "mean_difference": -0.362, "mean_absolute_difference_as_percent_of_the_mean_size": 23.7, "mean_absolute_difference_in_changes_between_members_as_percent_of_their_mean_size": 10.1}, "ωB97M-V against r²SCAN+rVV10": {"on_each_member's_sign": {"agree": 5, "disagree": 0}, "on_each_pair's_order": {"agree": 9, "disagree": 0, "too_close_to_tell": 1}, "mean_difference": 0.08, "mean_absolute_difference_as_percent_of_the_mean_size": 5.2, "mean_absolute_difference_in_changes_between_members_as_percent_of_their_mean_size": 5.5}, "RPBE against r²SCAN+rVV10": {"on_each_member's_sign": {"agree": 4, "disagree": 1}, "on_each_pair's_order": {"agree": 9, "disagree": 0, "too_close_to_tell": 1}, "mean_difference": -1.08, "mean_absolute_difference_as_percent_of_the_mean_size": 70.4, "mean_absolute_difference_in_changes_between_members_as_percent_of_their_mean_size": 27.1}}}]}